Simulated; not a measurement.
{"formula": "CaCoRuSi2", "space_group": "I-4m2", "property": "plasma frequency and Fermi velocity", "method": {"name": "r²SCAN", "program": "The DFT code and BoltzTraP2 26.3.1", "known_error": "In our tests on 28 metals, its plasma frequencies missed the measured ones by 13% in the median and were mostly too high, most of all in the magnets Fe and FeSn, at 1.7 and 2.6 times the measured."}, "notes": ["BoltzTraP2 interpolated the bands from 264 irreducible k-points. The sums over the Fermi surface are at 300 K, without spin–orbit coupling. The plasma frequency is Drude's, unscreened. All electrons are taken to have one mean free path λ, which isn't calculated. Correlations that make electrons heavier are left out.", "The remaining notes are on the crystal's structure and ground state.", "r²SCAN puts the magnetic metals Cr, Fe and Co too low in energy beside many of their compounds, so one that has been made can seem unstable, most of all where that element is among its competing phases."], "structure": {"cell": {"a": 4.028, "c": 9.8}, "sites": [["Ca", "2a", 0, 0, 0], ["Co", "2c", 0, 0.5, 0.25], ["Ru", "2d", 0, 0.5, 0.75], ["Si", "4e", 0, 0, 0.3661]], "relaxed_in": "r²SCAN", "starting_structure": "a calculated one from the Open Quantum Materials Database"}, "values": {"plasma_frequency_eV": 3.86, "rms_fermi_velocity_1e5_m_per_s": 4.04, "resistivity_times_mean_free_path_1e-16_ohm_m2": 14.0, "lowest_plasma_frequency_eV": 3.57, "highest_plasma_frequency_eV": 4.37, "resistivity_times_mean_free_path_along_best_axis_1e-16_ohm_m2": 11.0, "resistivity_times_mean_free_path_along_worst_axis_1e-16_ohm_m2": 16.3}, "ground_state": {"method": "r²SCAN", "program": "dft", "energy_above_hull_meV_per_atom": 12, "magnetic_order": "none"}, "notes_on_the_results": {"notes": ["The plasma frequency is 3.57 eV in the ab plane and 4.37 along c, with a root mean square of 3.86. On their own k-mesh, these sums have 0.55 states per eV and atom at the Fermi level.", "The resistivity times λ is 16.3 × 10⁻¹⁶ Ω m² in the ab plane and 11.0 along c, with a harmonic mean of 14.0."]}, "run_times": {"this_property": ["r²SCAN single point with band energies, 3 runs (5 atoms, 576 k-points): from 13 s (bands at 89 k-points) to 27 s (bands at 320 k-points) on 4 vCPUs (AMD EPYC), summing to 58 s.", "BoltzTraP2, band interpolation and Boltzmann transport, 2 runs (5 atoms, 4 bands): 5 s (89 irreducible k-points) and 5 s (264 irreducible k-points) on 4 vCPUs (AMD EPYC).", "Together these used 4.5 vCPU-minutes."]}}